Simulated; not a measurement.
{"formula": "Co5Sn7", "space_group": "I4mm", "property": "surface energy and work function", "of": {"face": "(1 0 1)", "terminations": ["half a plane of Sn, with 2 Sn at 0.90 Å and Co at 1.13 Å beneath it as cut", "half a plane of Sn, with Co at 1.14 Å beneath it as cut"]}, "method": {"name": "r²SCAN on a slab", "program": "dft"}, "notes": ["The cut leaves half of one plane on each side, and a face that ends in a whole plane can have very different values.", "The cut breaks 18.8 Co–Sn (2.50 to 2.79 Å) and 11.7 Sn–Sn (3.01 to 3.23 Å) bonds per nm², for the two new faces together.", "The slab's two sides differ, so its energy and stress are their means, and any pair of numbers is in the order of the terminations.", "The slab is bare and stoichiometric. A learned potential (PET-OMat) chose its cut and starting positions, from which r²SCAN relaxed it, with its middle held.", "The values leave out spin–orbit coupling.", "The remaining notes are on the crystal's structure and ground state.", "r²SCAN puts the magnetic metals Cr, Fe and Co too low in energy beside many of their compounds, so one that has been made can seem unstable, most of all where that element is among its competing phases. r²SCAN puts grey tin, the reference for Sn, about 0.1 eV per atom too far below white tin, the metal (against the real difference in Mehl et al., arXiv:2010.07168). So a metal's formation energy can be about 0.1 eV too high for each Sn atom, as our fit to measured intermetallics also finds, with a wide scatter. That changes its energy above the hull only where elemental Sn is a competing phase.", "r²SCAN can give a metal moments that are too large, or that the real one lacks, and can choose the wrong order."], "caution": "Some of these results are doubtful; see the notes after them.", "values": {"mean_surface_energy_J_per_m2": null, "work_function_eV": null}, "structure": {"cell": {"a": 8.245, "c": 6.248}, "sites": [["Co", "2a", 0, 0, 0], ["Co", "8d", 0.2335, 0, 0.3111], ["Sn", "2a", 0, 0, 0.5974], ["Sn", "4b", 0, 0.5, 0.0859], ["Sn", "8c", 0.2142, 0.2142, 0.986]], "relaxed_in": "r²SCAN", "starting_structure": "a calculated one from the Alexandria database", "slab": {"atoms": 72, "thickness_A": 14.9, "surface_cell": {"a": 8.24, "b": 10.34, "gamma": 90.0}}}, "ground_state": {"method": "r²SCAN", "program": "dft", "energy_above_hull_meV_per_atom": 80, "magnetic_order": "antiferromagnetic"}, "notes_on_the_results": {"notes": ["The slab, or the cell that it's set against, may not have kept the crystal's state of spins and orbitals. So its figures are unreliable, and none is given as a value."], "on_the_method": {"known_error": "None applies, since it gives no value."}}, "run_times": {"this_property": ["The learned potential PET-OMat, first guess at the structure, which DFT may not use (24 atoms): 7 s on 4 vCPUs (Intel Xeon).", "The learned potential PET-OMat, screening and relaxations of candidate slabs, 4 runs (at most 96 atoms): from 50 s (1 face) to 3.2 min (8 faces) on 16 vCPUs (AMD EPYC), summing to 6.4 min.", "r²SCAN relaxation in a fixed cell, 6 runs (spin-polarised, cell with vacuum): from 4.7 min (48 atoms, 24 k-points, 7 steps) to 28 min (96 atoms, 15 k-points, 7 steps) on 16 vCPUs (AMD EPYC), summing to 71 min.", "r²SCAN single point, 10 runs (spin-polarised): from 2.9 min (24 atoms, 504 k-points) to 17 min (96 atoms, 35 k-points, cell with vacuum) on 16 vCPUs (AMD EPYC), summing to 73 min.", "Together these used 40 vCPU-hours.", "These runs were for 6 cuts of its faces together."]}}